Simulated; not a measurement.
{"series": "Cl on O in cubic SrTiO₃", "what_changes": "the dopant's concentration, and with it the shape of its ordered array", "about": "These values are gathered from the members' own records, and the series may have further members that aren't given here. A pair of members is compared in the methods that have both. The methods disagree on it if two put it in opposite orders, each by more than any stated margin, and it's otherwise too close to tell if one is within that margin. Signs are counted likewise. A percentage is null where the mean size is within the margin. Agreement between methods doesn't show that they're right.", "quantities": [{"quantity": "free electrons for each dopant, with holes negative", "methods_and_checks": ["Plane-wave PAW calculations in VASP 6.6.1 (our patched build) of ordered supercells with the undoped lattice, on r²SCAN's structures (with rVV10 in a layered host), with no spin–orbit coupling. Our own script unfolds their bands onto the host's."], "members": [{"member": "1.23% of the O sites (6.2×10²⁰ cm⁻³)", "note": "Some starts went lower by distorting the host throughout the cell, and those forms weren't taken.", "r²SCAN": 1.0, "TASK": 1.0, "LAK": 1.0}, {"member": "2.08% of the O sites (1.0×10²¹ cm⁻³)", "note": "Some starts went lower by distorting the host throughout the cell, and those forms weren't taken.", "HSE06": 1.0, "r²SCAN": 1.0, "TASK": 1.0, "LAK": 1.0}, {"member": "4.17% of the O sites (2.1×10²¹ cm⁻³)", "note": "Some starts went lower by distorting the host throughout the cell, and those forms weren't taken. In HSE06, r²SCAN, TASK and LAK its effect on the Fermi level is uncertain.", "HSE06": 1.0, "r²SCAN": 1.0, "TASK": 1.0, "LAK": 1.0}], "agreement": {"margin": 0.15, "all methods": {"on_each_member's_sign": {"agree": 3, "disagree": 0}, "on_each_pair's_order": {"agree": 0, "disagree": 0, "too_close_to_tell": 3}}, "TASK against r²SCAN": {"on_each_member's_sign": {"agree": 3, "disagree": 0}, "on_each_pair's_order": {"agree": 0, "disagree": 0, "too_close_to_tell": 3}, "mean_difference": 0.0, "mean_absolute_difference_as_percent_of_the_mean_size": 0.0, "mean_absolute_difference_in_changes_between_members_as_percent_of_their_mean_size": null}, "LAK against r²SCAN": {"on_each_member's_sign": {"agree": 3, "disagree": 0}, "on_each_pair's_order": {"agree": 0, "disagree": 0, "too_close_to_tell": 3}, "mean_difference": 0.0, "mean_absolute_difference_as_percent_of_the_mean_size": 0.0, "mean_absolute_difference_in_changes_between_members_as_percent_of_their_mean_size": null}, "HSE06 against r²SCAN": {"on_each_member's_sign": {"agree": 2, "disagree": 0}, "on_each_pair's_order": {"agree": 0, "disagree": 0, "too_close_to_tell": 1}, "mean_difference": 0.0, "mean_absolute_difference_as_percent_of_the_mean_size": 0.0, "mean_absolute_difference_in_changes_between_members_as_percent_of_their_mean_size": null}}}, {"quantity": "the change in the gap between the host's band edges, at the undoped lattice, in eV", "methods_and_checks": ["Plane-wave PAW calculations in VASP 6.6.1 (our patched build) of ordered supercells with the undoped lattice, on r²SCAN's structures (with rVV10 in a layered host), with no spin–orbit coupling. Our own script unfolds their bands onto the host's. None of these functionals has the carriers' dynamical screening, which narrows a real doped crystal's gap, and only the hybrid has part of their exchange. The gap's narrowing by carriers missed our check: for Si in β-Ga₂O₃ and Zn in GaAs, HSE06 gave only about 12% of that inferred from measurements, and the meta-GGAs about 5%. For 11 isovalent dopants in tetrahedral hosts and In₂O₃, HSE06's change of gap, with the lattice free, always had the measured sign, and a median error of 0.02 eV, or 18% (15 to 34% in the meta-GGAs). It missed our check on the differences between one host's dopants. The array's shape matters. For 147 dopants in two shapes of cell, scaled to one concentration, r²SCAN's change of gap differed by a median of 0.012 eV (28% of it), and for one in ten by over 0.04 eV, or more than its own size. The edges are the host's own, at R and at Γ, and each is the mean of any states that the dopant splits, at one k-point of the cell. Its own states, a split-off one or another valley may lie further into the gap."], "members": [{"member": "1.23% of the O sites (6.2×10²⁰ cm⁻³)", "note": "Some starts went lower by distorting the host throughout the cell, and those forms weren't taken.", "r²SCAN": 0.062, "TASK": 0.067, "LAK": 0.064}, {"member": "2.08% of the O sites (1.0×10²¹ cm⁻³)", "note": "Some starts went lower by distorting the host throughout the cell, and those forms weren't taken.", "HSE06": 0.078, "r²SCAN": 0.11, "TASK": 0.121, "LAK": 0.112}, {"member": "4.17% of the O sites (2.1×10²¹ cm⁻³)", "note": "Some starts went lower by distorting the host throughout the cell, and those forms weren't taken. In HSE06, r²SCAN, TASK and LAK its effect on the Fermi level is uncertain.", "HSE06": 0.055, "r²SCAN": 0.125, "TASK": 0.135, "LAK": 0.133}], "agreement": {"margin": 0.01, "all methods": {"on_each_member's_sign": {"agree": 3, "disagree": 0}, "on_each_pair's_order": {"agree": 2, "disagree": 1}}, "TASK against r²SCAN": {"on_each_member's_sign": {"agree": 3, "disagree": 0}, "on_each_pair's_order": {"agree": 3, "disagree": 0}, "mean_difference": 0.00867, "mean_absolute_difference_as_percent_of_the_mean_size": 8.8, "mean_absolute_difference_in_changes_between_members_as_percent_of_their_mean_size": 9.5}, "LAK against r²SCAN": {"on_each_member's_sign": {"agree": 3, "disagree": 0}, "on_each_pair's_order": {"agree": 3, "disagree": 0}, "mean_difference": 0.004, "mean_absolute_difference_as_percent_of_the_mean_size": 4.0, "mean_absolute_difference_in_changes_between_members_as_percent_of_their_mean_size": 9.5}, "HSE06 against r²SCAN": {"on_each_member's_sign": {"agree": 2, "disagree": 0}, "on_each_pair's_order": {"agree": 0, "disagree": 1}, "mean_difference": -0.051, "mean_absolute_difference_as_percent_of_the_mean_size": 43.4, "mean_absolute_difference_in_changes_between_members_as_percent_of_their_mean_size": 253.3}}}, {"quantity": "the change in the gap once the lattice is free, in eV", "methods_and_checks": ["Plane-wave PAW calculations in VASP 6.6.1 (our patched build) of ordered supercells with the undoped lattice, on r²SCAN's structures (with rVV10 in a layered host), with no spin–orbit coupling. Our own script unfolds their bands onto the host's. None of these functionals has the carriers' dynamical screening, which narrows a real doped crystal's gap, and only the hybrid has part of their exchange. The gap's narrowing by carriers missed our check: for Si in β-Ga₂O₃ and Zn in GaAs, HSE06 gave only about 12% of that inferred from measurements, and the meta-GGAs about 5%. For 11 isovalent dopants in tetrahedral hosts and In₂O₃, HSE06's change of gap, with the lattice free, always had the measured sign, and a median error of 0.02 eV, or 18% (15 to 34% in the meta-GGAs). It missed our check on the differences between one host's dopants. The array's shape matters. For 147 dopants in two shapes of cell, scaled to one concentration, r²SCAN's change of gap differed by a median of 0.012 eV (28% of it), and for one in ten by over 0.04 eV, or more than its own size. The edges are the host's own, at R and at Γ, and each is the mean of any states that the dopant splits, at one k-point of the cell. Its own states, a split-off one or another valley may lie further into the gap. To that is added the undoped host's change of gap, in r²SCAN, under the strain that would free the doped cell."], "members": [{"member": "1.23% of the O sites (6.2×10²⁰ cm⁻³)", "note": "Some starts went lower by distorting the host throughout the cell, and those forms weren't taken.", "r²SCAN": 0.04, "TASK": 0.044, "LAK": 0.042}, {"member": "2.08% of the O sites (1.0×10²¹ cm⁻³)", "note": "Some starts went lower by distorting the host throughout the cell, and those forms weren't taken.", "HSE06": 0.041, "r²SCAN": 0.074, "TASK": 0.084, "LAK": 0.076}, {"member": "4.17% of the O sites (2.1×10²¹ cm⁻³)", "note": "Some starts went lower by distorting the host throughout the cell, and those forms weren't taken. In HSE06, r²SCAN, TASK and LAK its effect on the Fermi level is uncertain.", "HSE06": -0.02, "r²SCAN": 0.051, "TASK": 0.061, "LAK": 0.058}], "agreement": {"margin": 0.01, "all methods": {"on_each_member's_sign": {"agree": 2, "disagree": 1}, "on_each_pair's_order": {"agree": 3, "disagree": 0}}, "TASK against r²SCAN": {"on_each_member's_sign": {"agree": 3, "disagree": 0}, "on_each_pair's_order": {"agree": 3, "disagree": 0}, "mean_difference": 0.008, "mean_absolute_difference_as_percent_of_the_mean_size": 14.5, "mean_absolute_difference_in_changes_between_members_as_percent_of_their_mean_size": 17.6}, "LAK against r²SCAN": {"on_each_member's_sign": {"agree": 3, "disagree": 0}, "on_each_pair's_order": {"agree": 3, "disagree": 0}, "mean_difference": 0.00367, "mean_absolute_difference_as_percent_of_the_mean_size": 6.7, "mean_absolute_difference_in_changes_between_members_as_percent_of_their_mean_size": 14.7}, "HSE06 against r²SCAN": {"on_each_member's_sign": {"agree": 1, "disagree": 1}, "on_each_pair's_order": {"agree": 1, "disagree": 0}, "mean_difference": -0.052, "mean_absolute_difference_as_percent_of_the_mean_size": 83.2, "mean_absolute_difference_in_changes_between_members_as_percent_of_their_mean_size": 165.2}}}, {"quantity": "the Fermi level's depth into the conduction band, in eV", "methods_and_checks": ["Plane-wave PAW calculations in VASP 6.6.1 (our patched build) of ordered supercells with the undoped lattice, on r²SCAN's structures (with rVV10 in a layered host), with no spin–orbit coupling. Our own script unfolds their bands onto the host's. The rise of the absorption edge, or of the Fermi level over the valence edge, missed our check: for 10 donors in oxides and GaN, HSE06's was always above the measured one, by a median of 0.24 eV, or 82%, and the meta-GGAs' by 0.23 to 0.29 eV. It had the right order in 39 of the 41 pairs of one lab's samples that differ by over 0.05 eV. Between two shapes of cell, for 120 donors and acceptors in r²SCAN, the dopant's effect on the Fermi level differed by a median of 0.006 eV (2% of its depth), and for one in ten by over 0.04 eV (9%). Its effect on the mass differed by under 4% of the mass for nine in ten."], "members": [{"member": "1.23% of the O sites (6.2×10²⁰ cm⁻³)", "note": "Some starts went lower by distorting the host throughout the cell, and those forms weren't taken.", "TASK": 0.109, "LAK": 0.113}, {"member": "2.08% of the O sites (1.0×10²¹ cm⁻³)", "note": "Some starts went lower by distorting the host throughout the cell, and those forms weren't taken.", "HSE06": 0.181, "TASK": 0.142, "LAK": 0.151}, {"member": "4.17% of the O sites (2.1×10²¹ cm⁻³)", "note": "Some starts went lower by distorting the host throughout the cell, and those forms weren't taken. In HSE06, r²SCAN, TASK and LAK its effect on the Fermi level is uncertain.", "HSE06": 0.227, "TASK": 0.177, "LAK": 0.191}]}, {"quantity": "the electrons' optical mass, in free electron masses", "methods_and_checks": ["Plane-wave PAW calculations in VASP 6.6.1 (our patched build) of ordered supercells with the undoped lattice, on r²SCAN's structures (with rVV10 in a layered host), with no spin–orbit coupling. Our own script unfolds their bands onto the host's. The masses missed our check against measured plasma energies: for 10 pairs of host and dopant, HSE06's median error was 32%, and the meta-GGAs' 19 to 34%. In HSE06, Mo in In₂O₃ got no mass, and counts as a miss. P in Ge was within 1%, Sn in In₂O₃ about 10% too light, C in GaAs 45% too heavy, and Nb in SrTiO₃ 65% too light. Two labs' masses for Al in ZnO themselves differ by a factor of 1.8. Between two shapes of cell, for 120 donors and acceptors in r²SCAN, the dopant's effect on the Fermi level differed by a median of 0.006 eV (2% of its depth), and for one in ten by over 0.04 eV (9%). Its effect on the mass differed by under 4% of the mass for nine in ten."], "members": [{"member": "1.23% of the O sites (6.2×10²⁰ cm⁻³)", "note": "Some starts went lower by distorting the host throughout the cell, and those forms weren't taken.", "r²SCAN": 0.717, "TASK": 0.742, "LAK": 0.75}, {"member": "2.08% of the O sites (1.0×10²¹ cm⁻³)", "note": "Some starts went lower by distorting the host throughout the cell, and those forms weren't taken.", "HSE06": 0.686, "r²SCAN": 0.74, "TASK": 0.763, "LAK": 0.772}, {"member": "4.17% of the O sites (2.1×10²¹ cm⁻³)", "note": "Some starts went lower by distorting the host throughout the cell, and those forms weren't taken. In HSE06, r²SCAN, TASK and LAK its effect on the Fermi level is uncertain.", "HSE06": 0.698, "r²SCAN": 0.771, "TASK": 0.796, "LAK": 0.804}], "agreement": {"margin": 0.06, "all methods": {"on_each_member's_sign": {"agree": 3, "disagree": 0}, "on_each_pair's_order": {"agree": 0, "disagree": 0, "too_close_to_tell": 3}}, "TASK against r²SCAN": {"on_each_member's_sign": {"agree": 3, "disagree": 0}, "on_each_pair's_order": {"agree": 0, "disagree": 0, "too_close_to_tell": 3}, "mean_difference": 0.0243, "mean_absolute_difference_as_percent_of_the_mean_size": 3.3, "mean_absolute_difference_in_changes_between_members_as_percent_of_their_mean_size": null}, "LAK against r²SCAN": {"on_each_member's_sign": {"agree": 3, "disagree": 0}, "on_each_pair's_order": {"agree": 0, "disagree": 0, "too_close_to_tell": 3}, "mean_difference": 0.0327, "mean_absolute_difference_as_percent_of_the_mean_size": 4.4, "mean_absolute_difference_in_changes_between_members_as_percent_of_their_mean_size": null}, "HSE06 against r²SCAN": {"on_each_member's_sign": {"agree": 2, "disagree": 0}, "on_each_pair's_order": {"agree": 0, "disagree": 0, "too_close_to_tell": 1}, "mean_difference": -0.0635, "mean_absolute_difference_as_percent_of_the_mean_size": 8.4, "mean_absolute_difference_in_changes_between_members_as_percent_of_their_mean_size": null}}}, {"quantity": "the electrons' optical mass over that of the undoped host's rigid bands with as many, less one, in %", "methods_and_checks": ["Plane-wave PAW calculations in VASP 6.6.1 (our patched build) of ordered supercells with the undoped lattice, on r²SCAN's structures (with rVV10 in a layered host), with no spin–orbit coupling. Our own script unfolds their bands onto the host's. Between two shapes of cell, for 120 donors and acceptors in r²SCAN, the dopant's effect on the Fermi level differed by a median of 0.006 eV (2% of its depth), and for one in ten by over 0.04 eV (9%). Its effect on the mass differed by under 4% of the mass for nine in ten."], "members": [{"member": "1.23% of the O sites (6.2×10²⁰ cm⁻³)", "note": "Some starts went lower by distorting the host throughout the cell, and those forms weren't taken.", "r²SCAN": 1.0, "TASK": 0.0, "LAK": 1.0}, {"member": "2.08% of the O sites (1.0×10²¹ cm⁻³)", "note": "Some starts went lower by distorting the host throughout the cell, and those forms weren't taken.", "HSE06": 0.0, "r²SCAN": 1.0, "TASK": 1.0, "LAK": 1.0}, {"member": "4.17% of the O sites (2.1×10²¹ cm⁻³)", "note": "Some starts went lower by distorting the host throughout the cell, and those forms weren't taken. In HSE06, r²SCAN, TASK and LAK its effect on the Fermi level is uncertain.", "HSE06": -4.0, "r²SCAN": -1.0, "TASK": -1.0, "LAK": -2.0}], "agreement": {"margin": 8.0, "all methods": {"on_each_member's_sign": {"agree": 0, "disagree": 0, "too_close_to_tell": 3}, "on_each_pair's_order": {"agree": 0, "disagree": 0, "too_close_to_tell": 3}}, "TASK against r²SCAN": {"on_each_member's_sign": {"agree": 0, "disagree": 0, "too_close_to_tell": 3}, "on_each_pair's_order": {"agree": 0, "disagree": 0, "too_close_to_tell": 3}, "mean_difference": -0.333, "mean_absolute_difference_as_percent_of_the_mean_size": null, "mean_absolute_difference_in_changes_between_members_as_percent_of_their_mean_size": null}, "LAK against r²SCAN": {"on_each_member's_sign": {"agree": 0, "disagree": 0, "too_close_to_tell": 3}, "on_each_pair's_order": {"agree": 0, "disagree": 0, "too_close_to_tell": 3}, "mean_difference": -0.333, "mean_absolute_difference_as_percent_of_the_mean_size": null, "mean_absolute_difference_in_changes_between_members_as_percent_of_their_mean_size": null}, "HSE06 against r²SCAN": {"on_each_member's_sign": {"agree": 0, "disagree": 0, "too_close_to_tell": 2}, "on_each_pair's_order": {"agree": 0, "disagree": 0, "too_close_to_tell": 1}, "mean_difference": -2.0, "mean_absolute_difference_as_percent_of_the_mean_size": null, "mean_absolute_difference_in_changes_between_members_as_percent_of_their_mean_size": null}}}, {"quantity": "the lattice's mean linear strain over the dopants' density, in Å³", "methods_and_checks": ["r²SCAN in VASP 6.6.1 (our patched build): the stress of an ordered supercell, relaxed at the undoped lattice, over the host's stiffness. Against measured lattices, for 17 dopants in Si, Ge, diamond, GaAs, GaSb and two oxides, the median error in the strain over the dopants' density was 0.25 Å³, or 9%, with every sign right, which passed our check. In those oxides, Nb's in SrTiO₃ was 1% too large, and Sn's in In₂O₃ 37% too small. It has no layered host."], "members": [{"member": "1.23% of the O sites (6.2×10²⁰ cm⁻³)", "note": "Some starts went lower by distorting the host throughout the cell, and those forms weren't taken.", "r²SCAN": 5.3}, {"member": "2.08% of the O sites (1.0×10²¹ cm⁻³)", "note": "Some starts went lower by distorting the host throughout the cell, and those forms weren't taken.", "r²SCAN": 5.17}, {"member": "4.17% of the O sites (2.1×10²¹ cm⁻³)", "note": "Some starts went lower by distorting the host throughout the cell, and those forms weren't taken. In HSE06, r²SCAN, TASK and LAK its effect on the Fermi level is uncertain.", "r²SCAN": 5.27}]}]}